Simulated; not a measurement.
{"formula": "EuPt2Si2", "space_group": "I4/mmm", "property": "magnetic ordering temperature, exchange couplings and magnons", "method": {"name": "r²SCAN+U (U = 5.4 eV on Eu) linear response, with a classical Monte Carlo", "program": "The DFT code and UppASD 6.0.2"}, "notes": ["These values belong to the calculated collinear order, which may well not be the real one, and another order would have others.", "The spins are turned slightly, with all the electrons free to relax, and the energy is mapped on E = −Σ J e·e over pairs of unit vectors, so a positive J favours parallel spins.", "The model leaves out anisotropy, which can hold a collinear order against a small gain.", "The Curie–Weiss temperature is much rougher than an ordering temperature, and can have the wrong sign where couplings compete.", "A coupling's neighbours are the number of such pairs that an atom of its first site has, on average.", "The values leave out spin–orbit coupling.", "The remaining notes are on the crystal's structure and ground state.", "A real form can lie above another if it is made at high pressure or temperature. DFT can also misrank two forms, as r²SCAN puts rutile above anatase, and hcp Co above bcc.", "r²SCAN puts Eu's filled 4f levels too high, which narrows the gap of a compound of divalent Eu or closes it, and its volume can be 5% too small. It also binds trivalent Eu too weakly, by about 0.6 eV for each Eu atom beyond its usual error, in our test against measurement.", "r²SCAN can choose the wrong magnetic order in a metal."], "caution": "Some of these results are doubtful; see the notes after them.", "structure": {"cell": {"a": 4.228, "c": 9.959}, "sites": [["Eu", "2a", 0, 0, 0], ["Pt", "4d", 0, 0.5, 0.25], ["Si", "4e", 0, 0, 0.3768]], "relaxed_in": "r²SCAN", "starting_structure": "a calculated one from the Materials Project"}, "values": {"neel_temperature_K": null, "mean_field_temperature_K": null, "curie_weiss_temperature_K": 2.9, "model_keeps_the_order": false, "magnon_bandwidth_meV": null, "mean_spins_with_what_they_induce_μB": {"Eu": 7.27}, "chief_couplings": [{"pair": "Eu–Eu", "distance_Å": 4.23, "neighbours": 4, "spins": "parallel", "J_meV": -1.36}, {"pair": "Eu–Eu", "distance_Å": 5.81, "neighbours": 8, "spins": "opposed", "J_meV": -0.48}, {"pair": "Eu–Eu", "distance_Å": 5.98, "neighbours": 4, "spins": "parallel", "J_meV": 1.73}, {"pair": "Eu–Eu", "distance_Å": 8.34, "neighbours": 16, "spins": "opposed", "J_meV": -0.18}, {"pair": "Eu–Eu", "distance_Å": 8.46, "neighbours": 4, "spins": "parallel", "J_meV": 0.72}, {"pair": "Eu–Eu", "distance_Å": 13.06, "neighbours": 8, "spins": "parallel", "J_meV": 0.22}]}, "ground_state": {"method": "r²SCAN", "program": "dft", "energy_above_hull_meV_per_atom": 73, "magnetic_order": "antiferromagnetic"}, "notes_on_the_results": {"notes": ["Europium's couplings are weak, so they can be sensitive to the PAW data, to the U, and to the orbitals on which that acts, which here are orthogonalised pseudo-atomic ones.", "In this calculation it is a metal.", "All of one atom's couplings add up to: Eu +15.3 meV. In such a sum each counts as positive where it favours this order. The model fades them out between 12 and 24 Å, and each sum is of the faded ones, though the chief couplings are given whole. In the model, parallel spins lie 7.3 meV per spin above this order, with the structure held.", "Cooled in UppASD, the model ends in another collinear order, 2.5 meV per spin below this order. That gain is 24.9% of the cooled state's energy. In that state the Eu–Eu pairs at 4.23 Å that are parallel in this order have a mean cosine of −1.00, and the Eu–Eu pairs at 5.81 Å that are opposed in this order have a mean cosine of 0.00.", "In a classical Monte Carlo (UppASD) the cooled state orders at 67 K, against 79 K in mean field. Since that state isn't the collinear order that was calculated, neither of its temperatures is given as a value. Couplings from small turns may not hold so far from the calculated order, so they suggest only that turning some spins would lower it.", "The response is on a k-mesh of 486 points, with a smearing of 0.1 eV.", "A metal's distant couplings converge slowly. In our test on 142 metals of up to 16 atoms, by the force theorem, a k-mesh 1.5 times as fine, with the couplings faded out by 36 Å, changed the mean-field temperature by a median 1%. It changed those stiffnesses and magnon speeds that we would give as values by a median 3%, and one in ten by over 14%, and it reversed the order's stability against small turns in 9 of the metals.", "The remaining notes are on the crystal's structure and ground state.", "The crystal lies 73 meV per atom above another structure of this formula, one built by analogy with a form of LaPt₂Si₂, in space group P4/nmm."]}, "run_times": {"this_property": ["r²SCAN+U single point (10 atoms, 100 k-points, spin-polarised, light settings): 10 s on 4 vCPUs (AMD EPYC).", "r²SCAN+U single point with exchange couplings (10 atoms, 486 k-points, spin-polarised): 11 min on 8 vCPUs (Intel Xeon).", "UppASD, classical Heisenberg Monte Carlo temperature scan with the model's ground state (2 spins and 664 couplings per cell, supercells of some thousands of spins): 6.4 min on 2 vCPUs (AMD EPYC).", "Together these used 1.7 vCPU-hours."]}}